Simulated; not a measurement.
{"series": "Permittivity and gap: rutile TiO₂ with 2 Y for Ti and 1 O vacancy in 8 formula units, in the lowest arrangement found, as a (110) film clamped to the lattice of an electrode", "what_changes": "the electrode", "about": "These values are gathered from the members' own records, and the series may have further members that aren't given here. A pair of members is compared in the methods that have both. The methods disagree on it if two put it in opposite orders, each by more than any stated margin, and it's otherwise too close to tell if one is within that margin. Signs are counted likewise. A percentage is null where the mean size is within the margin. Agreement between methods doesn't show that they're right.", "quantities": [{"quantity": "1000 over the static permittivity normal to the film", "methods_and_checks": ["DFT in VASP at 0 K, in small ordered cells, from structures that the learned potential PET-MAD proposed. Each functional has its own relaxations. A ferroelectric cell's permittivity is that of one frozen domain. So a dopant or strain that makes it more polar can lower it here, and yet raise it at room temperature, by bringing the Curie point nearer. No such permittivity has a check against measurements. Of the checks against measurements that bear on such cells, r²SCAN+rVV10 passed 1 and missed 4, as the members' records say. It missed the check of changes with doping and alloying. A doped cell is one arrangement in one shape of cell, either of which can decide the sign of a change. Undoped rutile TiO₂ is much too soft here. Its permittivity in r²SCAN+rVV10 is about 270 along a and 440 along c, against a measured 90 and 167 at room temperature, and 115 and 251 at 4 K (Samara and Peercy). So it probably turns polar too readily with strain or dopants. In PBEsol even the stress-free crystal distorts, by its vibration at (½, ½, ¼), which the real one doesn't."], "members": [{"member": "IrO₂", "note": "As the cell repeats, its added Y atoms form endless sheets of sites under 4.7 Å apart. By formal charges, its ions' shifts give a polarisation in µC/cm² of 2.9 in r²SCAN+rVV10, 2.1 in PBEsol and 13.4 in the LDA. Since the film keeps the shear of its dopants' order, lengths in its plane differ by up to 5.3% in r²SCAN+rVV10 from those of an unsheared film on that electrode, whose permittivity could differ by tens of percent. The rutile cell ends in another form in the LDA than in r²SCAN+rVV10 and PBEsol, so their values are for different structures, in which some distances differ by about 0.8 Å or more, even at one volume. Its own record lists a doubt.", "r²SCAN+rVV10": 63.1, "PBEsol": 61.9, "LDA": 58.8}, {"member": "MoO₂", "note": "As the cell repeats, its added Y atoms form endless sheets of sites under 4.7 Å apart. Since the film keeps the shear of its dopants' order, lengths in its plane differ by up to 5.3% in r²SCAN+rVV10 from those of an unsheared film on that electrode, whose permittivity could differ by tens of percent. The rutile cell ends in another form in r²SCAN+rVV10 than in PBEsol and the LDA, so their values are for different structures, in which some distances differ by about 0.9 Å or more, even at one volume. Its own record lists a doubt.", "r²SCAN+rVV10": 78.9, "PBEsol": 97.2, "LDA": 99.0}, {"member": "RuO₂", "note": "As the cell repeats, its added Y atoms form endless sheets of sites under 4.7 Å apart. By formal charges, its ions' shifts give a polarisation in µC/cm² of 1.5 in r²SCAN+rVV10, 2.1 in PBEsol and 1.7 in the LDA. Since the film keeps the shear of its dopants' order, lengths in its plane differ by up to 5.3% in r²SCAN+rVV10 from those of an unsheared film on that electrode, whose permittivity could differ by tens of percent. Its own record lists a doubt.", "r²SCAN+rVV10": 73.5, "PBEsol": 78.2, "LDA": 69.0}, {"member": "SnO₂", "note": "As the cell repeats, its added Y atoms form endless sheets of sites under 4.7 Å apart. By formal charges, its ions' shifts give a polarisation in µC/cm² of 11.4 in r²SCAN+rVV10, 11.6 in PBEsol and 10.2 in the LDA. Since the film keeps the shear of its dopants' order, lengths in its plane differ by up to 5.3% in r²SCAN+rVV10 from those of an unsheared film on that electrode, whose permittivity could differ by tens of percent. Its own record lists a doubt.", "r²SCAN+rVV10": 72.6, "PBEsol": 70.0, "LDA": 69.3}], "agreement": {"margin": 0.7, "all methods": {"on_each_member's_sign": {"agree": 4, "disagree": 0}, "on_each_pair's_order": {"agree": 5, "disagree": 0, "too_close_to_tell": 1}}, "PBEsol against r²SCAN+rVV10": {"on_each_member's_sign": {"agree": 4, "disagree": 0}, "on_each_pair's_order": {"agree": 6, "disagree": 0}, "mean_difference": 4.8, "mean_absolute_difference_as_percent_of_the_mean_size": 9.3, "mean_absolute_difference_in_changes_between_members_as_percent_of_their_mean_size": 142.0}, "LDA against r²SCAN+rVV10": {"on_each_member's_sign": {"agree": 4, "disagree": 0}, "on_each_pair's_order": {"agree": 5, "disagree": 0, "too_close_to_tell": 1}, "mean_difference": 2.0, "mean_absolute_difference_as_percent_of_the_mean_size": 11.2, "mean_absolute_difference_in_changes_between_members_as_percent_of_their_mean_size": 154.9}}}, {"quantity": "1000 over the mean static permittivity", "methods_and_checks": ["DFT in VASP at 0 K, in small ordered cells, from structures that the learned potential PET-MAD proposed. Each functional has its own relaxations. A ferroelectric cell's permittivity is that of one frozen domain. So a dopant or strain that makes it more polar can lower it here, and yet raise it at room temperature, by bringing the Curie point nearer. No such permittivity has a check against measurements. Of the checks against measurements that bear on such cells, r²SCAN+rVV10 passed 1 and missed 4, as the members' records say. It missed the check of changes with doping and alloying. A doped cell is one arrangement in one shape of cell, either of which can decide the sign of a change. Undoped rutile TiO₂ is much too soft here. Its permittivity in r²SCAN+rVV10 is about 270 along a and 440 along c, against a measured 90 and 167 at room temperature, and 115 and 251 at 4 K (Samara and Peercy). So it probably turns polar too readily with strain or dopants. In PBEsol even the stress-free crystal distorts, by its vibration at (½, ½, ¼), which the real one doesn't."], "members": [{"member": "IrO₂", "note": "As the cell repeats, its added Y atoms form endless sheets of sites under 4.7 Å apart. By formal charges, its ions' shifts give a polarisation in µC/cm² of 2.9 in r²SCAN+rVV10, 2.1 in PBEsol and 13.4 in the LDA. Since the film keeps the shear of its dopants' order, lengths in its plane differ by up to 5.3% in r²SCAN+rVV10 from those of an unsheared film on that electrode, whose permittivity could differ by tens of percent. The rutile cell ends in another form in the LDA than in r²SCAN+rVV10 and PBEsol, so their values are for different structures, in which some distances differ by about 0.8 Å or more, even at one volume. Its own record lists a doubt.", "r²SCAN+rVV10": 19.6, "PBEsol": 19.9, "LDA": 30.3}, {"member": "MoO₂", "note": "As the cell repeats, its added Y atoms form endless sheets of sites under 4.7 Å apart. Since the film keeps the shear of its dopants' order, lengths in its plane differ by up to 5.3% in r²SCAN+rVV10 from those of an unsheared film on that electrode, whose permittivity could differ by tens of percent. The rutile cell ends in another form in r²SCAN+rVV10 than in PBEsol and the LDA, so their values are for different structures, in which some distances differ by about 0.9 Å or more, even at one volume. Its own record lists a doubt.", "r²SCAN+rVV10": 45.5, "PBEsol": 26.8, "LDA": 27.8}, {"member": "RuO₂", "note": "As the cell repeats, its added Y atoms form endless sheets of sites under 4.7 Å apart. By formal charges, its ions' shifts give a polarisation in µC/cm² of 1.5 in r²SCAN+rVV10, 2.1 in PBEsol and 1.7 in the LDA. Since the film keeps the shear of its dopants' order, lengths in its plane differ by up to 5.3% in r²SCAN+rVV10 from those of an unsheared film on that electrode, whose permittivity could differ by tens of percent. Its own record lists a doubt.", "r²SCAN+rVV10": 29.4, "PBEsol": 30.8, "LDA": 30.2}, {"member": "SnO₂", "note": "As the cell repeats, its added Y atoms form endless sheets of sites under 4.7 Å apart. By formal charges, its ions' shifts give a polarisation in µC/cm² of 11.4 in r²SCAN+rVV10, 11.6 in PBEsol and 10.2 in the LDA. Since the film keeps the shear of its dopants' order, lengths in its plane differ by up to 5.3% in r²SCAN+rVV10 from those of an unsheared film on that electrode, whose permittivity could differ by tens of percent. Its own record lists a doubt.", "r²SCAN+rVV10": 23.0, "PBEsol": 19.0, "LDA": 21.6}], "agreement": {"margin": 0.4, "all methods": {"on_each_member's_sign": {"agree": 4, "disagree": 0}, "on_each_pair's_order": {"agree": 2, "disagree": 3, "too_close_to_tell": 1}}, "PBEsol against r²SCAN+rVV10": {"on_each_member's_sign": {"agree": 4, "disagree": 0}, "on_each_pair's_order": {"agree": 4, "disagree": 2}, "mean_difference": -5.25, "mean_absolute_difference_as_percent_of_the_mean_size": 20.8, "mean_absolute_difference_in_changes_between_members_as_percent_of_their_mean_size": 76.8}, "LDA against r²SCAN+rVV10": {"on_each_member's_sign": {"agree": 4, "disagree": 0}, "on_each_pair's_order": {"agree": 2, "disagree": 3, "too_close_to_tell": 1}, "mean_difference": -1.9, "mean_absolute_difference_as_percent_of_the_mean_size": 26.0, "mean_absolute_difference_in_changes_between_members_as_percent_of_their_mean_size": 103.9}}}, {"quantity": "the permittivity between fields of ±1 MV/cm normal to the film", "methods_and_checks": ["DFT in VASP at 0 K, in small ordered cells, from structures that the learned potential PET-MAD proposed. Each functional has its own relaxations. Of the checks against measurements that bear on such cells, r²SCAN+rVV10 passed none and missed 1, as the members' records say. A doped cell is one arrangement in one shape of cell, either of which can decide the sign of a change."], "members": [{"member": "IrO₂", "note": "As the cell repeats, its added Y atoms form endless sheets of sites under 4.7 Å apart. Since the film keeps the shear of its dopants' order, lengths in its plane differ by up to 5.3% in r²SCAN+rVV10 from those of an unsheared film on that electrode, whose permittivity could differ by tens of percent. The rutile cell ends in another form in the LDA than in r²SCAN+rVV10 and PBEsol, so their values are for different structures, in which some distances differ by about 0.8 Å or more, even at one volume. Its own record lists a doubt.", "r²SCAN+rVV10": 15.9, "PBEsol": 16.1, "LDA": 17.1}, {"member": "MoO₂", "note": "As the cell repeats, its added Y atoms form endless sheets of sites under 4.7 Å apart. Since the film keeps the shear of its dopants' order, lengths in its plane differ by up to 5.3% in r²SCAN+rVV10 from those of an unsheared film on that electrode, whose permittivity could differ by tens of percent. The rutile cell ends in another form in r²SCAN+rVV10 than in PBEsol and the LDA, so their values are for different structures, in which some distances differ by about 0.9 Å or more, even at one volume. Its own record lists a doubt.", "r²SCAN+rVV10": 12.7, "PBEsol": 10.3, "LDA": 10.1}, {"member": "RuO₂", "note": "As the cell repeats, its added Y atoms form endless sheets of sites under 4.7 Å apart. Since the film keeps the shear of its dopants' order, lengths in its plane differ by up to 5.3% in r²SCAN+rVV10 from those of an unsheared film on that electrode, whose permittivity could differ by tens of percent. Its own record lists a doubt.", "r²SCAN+rVV10": 13.6, "PBEsol": 12.8, "LDA": 14.5}, {"member": "SnO₂", "note": "As the cell repeats, its added Y atoms form endless sheets of sites under 4.7 Å apart. Since the film keeps the shear of its dopants' order, lengths in its plane differ by up to 5.3% in r²SCAN+rVV10 from those of an unsheared film on that electrode, whose permittivity could differ by tens of percent. Its own record lists a doubt.", "r²SCAN+rVV10": 13.8, "PBEsol": 14.3, "LDA": 14.4}], "agreement": {"margin": 0.5, "all methods": {"on_each_member's_sign": {"agree": 4, "disagree": 0}, "on_each_pair's_order": {"agree": 5, "disagree": 0, "too_close_to_tell": 1}}, "PBEsol against r²SCAN+rVV10": {"on_each_member's_sign": {"agree": 4, "disagree": 0}, "on_each_pair's_order": {"agree": 5, "disagree": 0, "too_close_to_tell": 1}, "mean_difference": -0.625, "mean_absolute_difference_as_percent_of_the_mean_size": 7.0, "mean_absolute_difference_in_changes_between_members_as_percent_of_their_mean_size": 99.0}, "LDA against r²SCAN+rVV10": {"on_each_member's_sign": {"agree": 4, "disagree": 0}, "on_each_pair's_order": {"agree": 5, "disagree": 0, "too_close_to_tell": 1}, "mean_difference": 0.025, "mean_absolute_difference_as_percent_of_the_mean_size": 9.5, "mean_absolute_difference_in_changes_between_members_as_percent_of_their_mean_size": 119.4}}}, {"quantity": "the gap, in eV", "methods_and_checks": ["DFT in VASP at 0 K, in small ordered cells, from structures that the learned potential PET-MAD proposed. Each functional has its own relaxations, but for the hybrids and any G₀W₀, which are on the r²SCAN+rVV10 structures. Of the checks against measurements that bear on such cells, HSE06 passed 1 and missed none, as the members' records say. A doped cell is one arrangement in one shape of cell, either of which can decide the sign of a change."], "members": [{"member": "IrO₂", "note": "As the cell repeats, its added Y atoms form endless sheets of sites under 4.7 Å apart. Since the film keeps the shear of its dopants' order, lengths in its plane differ by up to 5.3% in r²SCAN+rVV10 from those of an unsheared film on that electrode, whose permittivity could differ by tens of percent. The rutile cell ends in another form in the LDA than in r²SCAN+rVV10 and PBEsol, so their values are for different structures, in which some distances differ by about 0.8 Å or more, even at one volume. Its own record lists a doubt.", "r²SCAN+rVV10": 3.08, "PBEsol": 2.68, "LDA": 2.43, "HSE06": 4.32, "dielectric-dependent hybrid": 4.37}, {"member": "MoO₂", "note": "As the cell repeats, its added Y atoms form endless sheets of sites under 4.7 Å apart. Since the film keeps the shear of its dopants' order, lengths in its plane differ by up to 5.3% in r²SCAN+rVV10 from those of an unsheared film on that electrode, whose permittivity could differ by tens of percent. The rutile cell ends in another form in r²SCAN+rVV10 than in PBEsol and the LDA, so their values are for different structures, in which some distances differ by about 0.9 Å or more, even at one volume. Its own record lists a doubt.", "r²SCAN+rVV10": 3.01, "PBEsol": 2.55, "LDA": 2.49, "HSE06": 4.22, "dielectric-dependent hybrid": 4.43}, {"member": "RuO₂", "note": "As the cell repeats, its added Y atoms form endless sheets of sites under 4.7 Å apart. Since the film keeps the shear of its dopants' order, lengths in its plane differ by up to 5.3% in r²SCAN+rVV10 from those of an unsheared film on that electrode, whose permittivity could differ by tens of percent. Its own record lists a doubt.", "r²SCAN+rVV10": 3.17, "PBEsol": 2.8, "LDA": 2.7, "HSE06": 4.42, "dielectric-dependent hybrid": 4.48}, {"member": "SnO₂", "note": "As the cell repeats, its added Y atoms form endless sheets of sites under 4.7 Å apart. Since the film keeps the shear of its dopants' order, lengths in its plane differ by up to 5.3% in r²SCAN+rVV10 from those of an unsheared film on that electrode, whose permittivity could differ by tens of percent. Its own record lists a doubt.", "r²SCAN+rVV10": 2.89, "PBEsol": 2.47, "LDA": 2.42, "HSE06": 4.1, "dielectric-dependent hybrid": 4.17}], "agreement": {"margin": 0.02, "all methods": {"on_each_member's_sign": {"agree": 4, "disagree": 0}, "on_each_pair's_order": {"agree": 4, "disagree": 1, "too_close_to_tell": 1}}, "PBEsol against r²SCAN+rVV10": {"on_each_member's_sign": {"agree": 4, "disagree": 0}, "on_each_pair's_order": {"agree": 6, "disagree": 0}, "mean_difference": -0.412, "mean_absolute_difference_as_percent_of_the_mean_size": 13.6, "mean_absolute_difference_in_changes_between_members_as_percent_of_their_mean_size": 31.9}, "LDA against r²SCAN+rVV10": {"on_each_member's_sign": {"agree": 4, "disagree": 0}, "on_each_pair's_order": {"agree": 4, "disagree": 1, "too_close_to_tell": 1}, "mean_difference": -0.527, "mean_absolute_difference_as_percent_of_the_mean_size": 17.4, "mean_absolute_difference_in_changes_between_members_as_percent_of_their_mean_size": 64.8}, "HSE06 against r²SCAN+rVV10": {"on_each_member's_sign": {"agree": 4, "disagree": 0}, "on_each_pair's_order": {"agree": 6, "disagree": 0}, "mean_difference": 1.23, "mean_absolute_difference_as_percent_of_the_mean_size": 40.4, "mean_absolute_difference_in_changes_between_members_as_percent_of_their_mean_size": 16.5}, "dielectric-dependent hybrid against r²SCAN+rVV10": {"on_each_member's_sign": {"agree": 4, "disagree": 0}, "on_each_pair's_order": {"agree": 5, "disagree": 1}, "mean_difference": 1.33, "mean_absolute_difference_as_percent_of_the_mean_size": 43.6, "mean_absolute_difference_in_changes_between_members_as_percent_of_their_mean_size": 48.4}}}]}